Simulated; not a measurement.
{"formula": "Sn3PS4Cl3", "space_group": "R3", "property": "refractive index and optical absorption", "method": {"name": "r²SCAN+rVV10 by independent particles, moved to HSE06's gap, without excitons, local fields, phonons or spin–orbit coupling", "program": "dft", "known_error": "In our tests on 54 crystals with direct gaps over 1.2 eV, it missed the refractive index measured below the gap by 3% on average, while Abbe numbers were about a quarter too high, and absorption near the edge was often only half the measured."}, "notes": ["Local fields would lower the index and the absorption most for light polarised perpendicular to its chains.", "The onsets share the error of HSE06's gap. In our tests on 150 semiconductors to which it gave 1 to 4 eV, HSE06 missed the measured gap by 0.3 eV on average, and was up to about 1 eV too narrow in ionic ones.", "Coordinates of k are in the reciprocal axes of the conventional cell.", "The remaining notes are on the crystal's structure and ground state.", "The gap in r²SCAN+rVV10 is typically 20 to 30% too narrow, by our tests."], "caution": "Some of these results are doubtful; see the notes after them.", "values": {"refractive_index_at_long_wavelengths": 2.29, "electronic_permittivity": 5.24, "refractive_index_at_589_nm": 2.44, "refractive_index_at_589_nm_by_polarisation": {"across c": 2.34, "along c": 2.64}, "birefringence_at_long_wavelengths": 0.22, "birefringence_at_589_nm": 0.302, "abbe_number": 11, "onset_of_direct_absorption_at_1_per_μm_eV": 3.42, "onset_above_band_gap_eV": 0.31, "onset_of_direct_absorption_at_10_per_μm_eV": 3.45, "direct_absorption_at_589_nm_per_μm": 0, "efficiency_of_an_ideal_solar_cell_0.5_μm_thick_by_direct_absorption_percent": 1.4}, "structure": {"cell": {"a": 14.283, "c": 5.535}, "sites": [["Sn", "9b", 0.1066, 0.8863, 0], ["P", "3a", 0, 0, 0.4646], ["S", "3a", 0, 0, 0.0801], ["S", "9b", 0.0437, 0.155, 0.5438], ["Cl", "9b", 0.1502, 0.7509, 0.65]], "relaxed_in": "r²SCAN+rVV10", "starting_structure": "a calculated one, made by putting other elements into a structure from the Materials Project or the Crystallography Open Database and relaxing it with the learned potential PET-OMat"}, "ground_state": {"method": "r²SCAN+rVV10", "program": "dft", "energy_above_hull_meV_per_atom": 89, "magnetic_order": "none"}, "notes_on_the_results": {"notes": ["Every transition is moved up by 0.53 eV, which makes the least direct gap 3.42 eV, as in HSE06. The band gap in HSE06 is 3.11 eV, and without phonons nothing is absorbed between the two.", "The transition across r²SCAN+rVV10's least direct gap, at a point near k = (0.29, 0.34, 0.4), is weak: its Kane energy 2|p|²/m is 0.45 eV, as a mean over polarisations (0.59 across c and 0.17 along c). The first transition at that point whose mean Kane energy is 1 eV or more lies 0.74 eV higher. But absorption is strong just above that gap, so the transition across the least direct gap doesn't describe the edge.", "Up to 10 eV, the mean ε₂, smoothed by 0.1 eV, has peaks of 7.7 at 4.1 eV, 7.5 at 4.7 eV and 7.7 at 5.6 eV.", "Sunlight (AM1.5G) offers 1.3 mA/cm² above the band gap of 3.11 eV, of which a film 500 nm thick on a mirror, with no reflection at its front, absorbs 0.6 by direct transitions. With only the radiative loss of a perfect absorber with that gap, a film's efficiency would be 1.4%. With so indirect a gap a real film also absorbs with a phonon's help, as silicon does, and could be far more efficient.", "Spin–orbit coupling, which is left out, narrows the least direct gap by 0.11 eV, and may move the onsets by as much.", "The remaining notes are on the crystal's structure and ground state.", "The crystal's relaxation moved far from the starting structure."]}, "run_times": {"this_property": ["HSE06 single point with band energies (11 atoms, 32 k-points, bands at 3 k-points): 19 s on 16 vCPUs (AMD EPYC).", "r²SCAN+rVV10 single point with independent-particle optics (11 atoms, 54 k-points, 104 bands, k·p interpolation between the k-points): 57 s on 4 vCPUs (Intel Xeon).", "r²SCAN+rVV10 single point with independent-particle optics (11 atoms, 54 k-points, 1 k-point for the optics, 25 empty bands): 69 s on 4 vCPUs (Intel Xeon).", "Together these used 13 vCPU-minutes."]}}